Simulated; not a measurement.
{"formula": "Cu2Mg(PO4)2", "space_group": "P1", "property": "relaxed structure and formation energy", "method": {"name": "r²SCAN", "program": "dft", "known_error": "On oxides and halides in our tests, it missed measured formation enthalpies by 0.07 eV per atom and volumes by 1% on average. Its competing phases and elements may have used any of our builds. Put on one zero, their energies agreed within 0.13 meV per atom in nine of ten, but about one magnetic run in fifty ended in another state."}, "notes": ["A learned potential took the relaxation's first steps, and DFT finished it. No distortion of lower symmetry was looked for, except any that an order of spins or orbitals brings, so the crystal may be unstable against one.", "The hull is built from a list of measured and predicted phases of these elements, in the same method. Most of those were relaxed by a learned potential and then loosely by DFT, which in a few left the potential's cell as it was.", "In our tests the cohesive energies of 22 transition metals missed by 0.4 eV per atom on average, and a compound carries its elements' errors in proportion.", "A label such as Cu1 counts that element's sites, in the structure's order.", "The formation energy is relative to fcc Cu, hcp Mg, black P (measured enthalpies usually start from red P or else from white P, which lies higher) and O₂ molecules.", "Its gap is called direct or indirect in the zone of the magnetic cell, which is twice as large as the crystal's primitive cell and folds its bands.", "r²SCAN can choose the wrong magnetic order, or give one to a crystal that really has none."], "caution": "Some of these results are doubtful; see the notes after them.", "values": {"formation_energy_eV_per_atom": -2.064, "energy_above_hull_meV_per_atom": 4, "cohesive_energy_eV_per_atom": 5.06, "band_gap_eV": 1.38, "gap_is_direct": true, "least_direct_gap_eV": 1.38, "density_g_per_cm3": 3.98, "volume_Å3_per_atom": 10.95, "magnetic_order": "antiferromagnetic", "kind_of_order_is_decided_in_this_method": true, "net_moment_μB_per_formula_unit": 0.0, "dimensions_of_bonding": 3, "is_polar": true, "nearest_neighbours_Å": {"P–O": 1.51, "Cu–O": 1.91, "Mg–O": 1.99}, "neighbours": {"Cu1": "5 O (4 at 1.95 to 1.99 and 1 at 2.28 Å)", "Cu2": "4 O (2 at 1.91, 1 at 1.97 and 1 at 2.02 Å) [CuO₄ square]", "Mg": "5 O at 1.99 to 2.08 Å", "P1 and P2": "4 O at 1.51 to 1.57 Å", "O1": "1 P at 1.57 Å and 2 Cu at 1.91 and 1.99 Å", "O2": "1 P at 1.51 Å and 1 Mg at 1.99 Å", "O3": "1 P at 1.52 Å and 1 Cu at 1.95 Å (P–O–Cu 123°)", "O4, O5, O6 and O7": "1 P at 1.55 Å, 1 Cu at 1.91 to 2.02 Å and 1 Mg at 2.00 to 2.08 Å", "O8": "1 P at 1.55 Å and 2 Cu at 1.97 and 2.28 Å"}, "shortest_distances_of_other_pairs_Å": {"Cu–Mg": 3.05, "Cu–Cu": 3.14}, "lowest_mixture_of_other_formulas": [{"formula": "CuMgP2O7", "space_group": "P-1", "share_of_atoms": 0.846, "formation_energy_eV_per_atom": -2.303, "structure_is_from": "the Materials Project"}, {"formula": "CuO", "space_group": "C2/c", "share_of_atoms": 0.154, "formation_energy_eV_per_atom": -0.771, "structure_is_from": "the Materials Project"}], "energy_above_that_mixture_meV_per_atom": 4}, "structure": {"cell": {"a": 4.838, "b": 5.284, "c": 6.295, "alpha": 71.94, "beta": 87.13, "gamma": 68.82}, "sites": [["Cu", "1a", 0, 0, 0], ["Cu", "1a", 0.2766, 0.2213, 0.3136], ["Mg", "1a", 0.5619, 0.4709, 0.6246], ["P", "1a", 0.6386, 0.5678, 0.0946], ["P", "1a", 0.9191, 0.8675, 0.5409], ["O", "1a", 0.0443, -0.0048, 0.3145], ["O", "1a", 0.1273, 0.5664, 0.6561], ["O", "1a", 0.429, 0.8691, 0.9736], ["O", "1a", 0.5128, 0.4417, 0.3176], ["O", "1a", 0.6097, 0.8648, 0.4896], ["O", "1a", 0.6656, 0.3703, 0.9507], ["O", "1a", 0.8892, 0.0694, 0.6819], ["O", "1a", 0.9461, 0.5703, 0.1473]], "relaxed_in": "r²SCAN", "before_relaxation": {"source": "a calculated one from the Materials Project", "space_group": "P1", "cell": {"a": 4.901, "b": 5.331, "c": 6.378, "alpha": 71.82, "beta": 86.98, "gamma": 68.71}, "sites": [["Cu", "1a", 0, 0, 0], ["Cu", "1a", 0.2783, 0.2268, 0.3095], ["Mg", "1a", 0.5597, 0.4692, 0.6241], ["P", "1a", 0.6398, 0.5755, 0.0913], ["P", "1a", 0.9203, 0.8696, 0.538], ["O", "1a", 0.0448, 0.0002, 0.3126], ["O", "1a", 0.127, 0.5679, 0.6514], ["O", "1a", 0.4329, 0.8794, 0.9728], ["O", "1a", 0.5151, 0.449, 0.3134], ["O", "1a", 0.6131, 0.8667, 0.488], ["O", "1a", 0.6651, 0.3805, 0.9467], ["O", "1a", 0.8925, 0.0705, 0.6788], ["O", "1a", 0.9465, 0.5773, 0.1426]]}}, "notes_on_the_results": {"notes": ["Through its 5 O, Cu1 shares an edge with 1 Mg, and corners with 2 Cu (Cu–O–Cu 107 to 122°) and 5 P. Through its 4 O, Cu2 shares corners with 2 Cu (Cu–O–Cu 107 to 122°), 2 Mg and 4 P. Through its 5 O, Mg shares an edge with 1 Cu, and corners with 2 Cu and 5 P. Through its 4 O, P1 shares corners with 5 Cu and 2 Mg. Through its 4 O, P2 shares corners with 4 Cu and 3 Mg.", "Learned potentials relaxed some other structures of this formula and put them higher, and DFT didn't calculate them, so one may still be lower.", "Without a U, the gap in r²SCAN of a compound with moments on an open d shell can be several times too narrow."]}, "run_times": {"relaxation_and_ground_state": ["The learned potential PET-MAD, first guess at the structure, which DFT may not use (13 atoms): 12 s on 4 vCPUs (AMD EPYC).", "r²SCAN single point, 8 runs (13 atoms): from 12 s (75 k-points, light settings) to 24 s (80 k-points, spin-polarised, light settings) on 4 vCPUs (AMD EPYC), summing to 2.4 min.", "r²SCAN single point, 18 runs (spin-polarised): from 8 s (26 atoms, 36 k-points, light settings) to 46 s (26 atoms, 168 k-points) on 16 vCPUs, summing to 5.1 min.", "r²SCAN relaxation (13 atoms, 120 k-points, spin-polarised, 7 steps): 22 s on 16 vCPUs (AMD EPYC).", "r²SCAN single point with band energies, 3 runs (26 atoms, 168 k-points, spin-polarised): from 58 s (bands at 15 k-points) to 2.0 min (bands at 156 k-points) on 16 vCPUs (AMD EPYC), summing to 4.3 min.", "Together these used 2.8 vCPU-hours."]}}